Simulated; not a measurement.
{"molecule": "NbO(OH)2", "what": "How dihydroxooxoniobium ionises, takes up an electron and breaks into ions, in the gas", "formula": "H2NbO3", "ligands": {"OH": "hydroxo"}, "about": "Each species is calculated as one molecule in vacuum, in its lowest form found. Molecules are chosen to fill series, and some have never been made.", "series": ["The ions of MO(OH)2, in the gas", "The ions of Nb(O)X2, in the gas", "The ions of NbO(OH)ₙ, in the gas", "Ions by the loss of O from MO(OH)2, in the gas", "Ions by the loss of O from Nb(O)X2, in the gas", "Ions by the loss of O from NbO(OH)ₙ, in the gas", "Ions by the loss of OH from MO(OH)2, in the gas", "Ions by the loss of X from Nb(O)X2, in the gas", "Ions by the loss of OH from NbO(OH)ₙ, in the gas"], "method": {"program": "PySCF 2.15.1, with density fitting. Our own code converges most of its orbitals, by direct minimisation, moves the atoms, and does some of its sums in a faster order.", "structures": "Relaxed in ωB97X-D3(BJ) and def2-TZVP (def2-SVP on C and H past 12 atoms), with core potentials beyond Kr, and with diffuse s and p functions for an anion. Differences of its forces gave the harmonic vibrations. Hirshfeld's charges and spins rest on spherical, spin-restricted Hartree–Fock atoms in their ground configurations, with fractional fillings.", "search": "A neutral's shapes, conformers and spins were searched with the learned potential OrbMol-v2, and then with DFT. Each ion was relaxed in its likely spins, first in def2-SVP, from the neutral's structure, from forms that the potential proposed and, with up to 8 atoms, from stretched and bent ones. It's the lowest form that any start reached, even if its bonds changed. Other isomers weren't searched for, and may lie lower.", "energies": "Differences of single points on those structures, with all electrons and scalar relativity (X2C), in x2c-TZVPPall with diffuse s, p and d functions (on H, x2c-TZVPall with a diffuse s). Each electronic state is the lowest found in ωB97X-D3(BJ), and the other methods start from it. Open shells are unrestricted, and so is a singlet where that was found to lower it. The main method is ωB97M-V, whose VV10 term is added after convergence, and B2GP-PLYP is a double hybrid. Each species has the spin that is lowest in ωB97M-V, unless all three other functionals put another lower. PBE0, and r²SCAN more so, tend to spread a hole or an extra electron too widely, which makes such ions too stable. An anion counts only if it holds its electron, in ωB97M-V and at its own structure, since the energy of one that doesn't depends on the basis.", "CCSD(T)": "On BHandHLYP's determinant of the same state, in x2c-QZVPPall with diffuse s to f functions (on H, x2c-TZVPPall with diffuse s and p). The empty orbitals are cut to the natural ones with fillings over about 10⁻⁴, and MP2 adds the rest. The valence is correlated, with the outer core of groups 1 to 12 and the filled d shell of groups 13 and 14. It isn't extrapolated to a complete basis.", "shared_terms": "Every method's value includes the same spin–orbit shift, from two-component X2C with Boettger's screening, in a split-valence basis, with 30% exact and 70% non-collinear Slater exchange, whose spin part is scaled where a transition metal's spin would otherwise change. In tests that scaling itself lowered a state by up to 0.14 eV (2% of an ionisation energy), and which states had it isn't recorded. The shift can also miss much of a degenerate level's lowering, which matters most in small radicals of heavy metals. Adiabatic values and thresholds are for 0 K, with the same unscaled zero-point energies. Vertical ones have none. An affinity is positive where the anion lies below the neutral.", "neutrals_whose_search_was_refined_in_PBE0-D3(BJ)_in_dft": ["NbO(OH)2", "OH"]}, "checks_against_measurements": ["On 24 measured vertical ionisation energies of transition metals' compounds (d⁰ and d¹⁰ halides and oxides, metallocenes and two carbonyls), ωB97M-V is off by a mean of 0.22 eV (2.3%), which passes the limit of 5% that was set beforehand, as do its trends. It had no case like this one, so this counts as unchecked.", "On 23 measured adiabatic ionisation energies of transition metals' compounds (small oxides, carbonyls, Cp compounds and three monofluorides), ωB97M-V is off by a mean of 0.22 eV (2.9%), which passes the limit of 5% that was set beforehand, as do its trends. It had no case like this one, so this counts as unchecked.", "On 36 measured adiabatic electron affinities of transition metals' compounds (mostly oxides and carbonyls, with only two halides), ωB97M-V is off by a mean of 0.20 eV (9.8%), which passes the limit of 12% that was set beforehand, as do its trends. It had no case like this one, so this counts as unchecked.", "On 14 measured vertical detachment energies (two thirds of them of metal halides' closed-shell anions), ωB97M-V is off by a mean of 0.13 eV (2.7%), but that is too few to judge. It gave no value for 1 more. Its mean signed error is -2.0%, and its largest is 0.22 eV. Its differences between related molecules are 17% off, and 5 of the 5 that are clearly not zero have the right sign. The other methods' mean errors are PBE0-D3(BJ) 11.1% on 14, r²SCAN-D4 15.0% on 14, B2GP-PLYP-D3(BJ) 5.4% on 14, CCSD(T) 1.2% on 14.", "On 16 measured thresholds of dissociative ionisation (of halomethanes, three hydrides and three carbonyls), ωB97M-V is off by a mean of 0.25 eV (2.1%), which passes the limit of 3% that was set beforehand, as do its trends. It had no case like this one, so this counts as unchecked.", "Vertical affinities and the other thresholds have no check of their own."], "check_of_the_search": "120 of these molecules, of up to 25 atoms, were drawn at random and calculated again from other starts, with twice the search. Of 63 main-group ones, 59 kept their ionisation energies and adiabatic affinity within 0.05 eV (about 0.5% of an ionisation energy), and in 1 a value changed by over 0.2 eV or only one search found the ion. Of 57 with a transition metal, 54 kept their ionisation energies and adiabatic affinity within 0.05 eV (about 0.5% of an ionisation energy), and in none a value changed by over 0.2 eV or only one search found the ion.", "check_in_a_second_code": "Psi4 1.11 repeated ωB97M-V's single points for 56 small molecules drawn at random, from its own first guess and with no search for the electronic state. Of 99 adiabatic ionisation energies and affinities, 88 agree within 0.02 eV (about 0.2% of an ionisation energy, or 1% of an affinity), and 9 differ by over 0.1 eV. In 8 of those Psi4's total energies are the higher, as they would be if it stopped in a higher state. The median difference is 0.3 meV. ", "doubts": ["Some of these results are doubtful; see the notes after them."], "ionisation": {"vertical_ionisation_energy": {"eV": {"ωB97M-V": 7.99, "PBE0-D3(BJ)": 7.99, "r²SCAN-D4": 7.88, "B2GP-PLYP-D3(BJ)": 7.82, "CCSD(T)": 7.94}, "agreement": "They agree on its sign, and span 0.17 eV (2% of ωB97M-V's).", "of_which_eV": {"spin–orbit": 0.0}}, "adiabatic_ionisation_energy": {"eV": {"ωB97M-V": 7.66, "PBE0-D3(BJ)": 7.62, "r²SCAN-D4": 7.55, "B2GP-PLYP-D3(BJ)": 7.55, "CCSD(T)": 7.65}, "agreement": "They agree on its sign, and span 0.11 eV (1% of ωB97M-V's).", "of_which_eV": {"zero-point": 0.04, "spin–orbit": 0.0}}, "the_ion's_relaxation_from_the_neutral's_structure_in_ωB97M-V_eV": -0.36, "the_orbital_that_is_emptied_in_ωB97M-V": {"percent_on": {"Nb 4d": 62, "Nb 5s": 24, "O 2p": 9, "beyond the free atoms' filled and partly filled shells": 5}, "rms_radius_Å": 1.5, "without_that_electron_it_is_a": "singlet"}}, "attachment": {"vertical_electron_affinity": {"eV": {"ωB97M-V": 0.79, "PBE0-D3(BJ)": 0.68, "r²SCAN-D4": 0.6, "B2GP-PLYP-D3(BJ)": 0.77, "CCSD(T)": 0.87}, "agreement": "They agree on its sign, and span 0.27 eV (34% of ωB97M-V's).", "of_which_eV": {"spin–orbit": 0.0}}, "adiabatic_electron_affinity": {"eV": {"ωB97M-V": 0.96, "PBE0-D3(BJ)": 0.83, "r²SCAN-D4": 0.78, "B2GP-PLYP-D3(BJ)": 0.94, "CCSD(T)": 1.06}, "agreement": "They agree on its sign, and span 0.28 eV (29% of ωB97M-V's).", "of_which_eV": {"zero-point": 0.03, "spin–orbit": 0.0}}, "anion's_vertical_detachment_energy": {"eV": {"ωB97M-V": 1.06, "PBE0-D3(BJ)": 0.92, "r²SCAN-D4": 0.83, "B2GP-PLYP-D3(BJ)": 1.0, "CCSD(T)": 1.11}, "agreement": "They agree on its sign, and span 0.28 eV (26% of ωB97M-V's).", "of_which_eV": {"spin–orbit": 0.0}}, "the_ion's_relaxation_from_the_neutral's_structure_in_ωB97M-V_eV": -0.15, "the_extra_electron's_orbital_in_the_relaxed_anion_in_ωB97M-V": {"percent_on": {"Nb 4d": 55, "Nb 5s": 40}, "rms_radius_Å": 1.9, "without_that_electron_it_is_a": "doublet"}}, "breaking": {"a_threshold_is": "The least energy that an electron has to bring, for two parts at rest in their lowest forms. An ion can appear later than that, since no barrier or rate of breaking is calculated, and attachment happens only at the molecule's resonances, which aren't calculated either. A negative threshold means that the step gives out energy. To break a bond into neutrals or an ion pair, an electron usually has to excite the molecule first, which can take several eV more than the energy given. Only the breaks that are listed were calculated, and another, such as one within a ligand or the loss of H2 or HX, may need less.", "breaks": [{"parts": [{"species": "Nb(OH)2", "name": "dihydroxoniobium", "spins": {"Nb(OH)2": "quartet", "Nb(OH)2⁺": "triplet", "Nb(OH)2⁻": "triplet"}, "in_ωB97M-V_eV": {"adiabatic ionisation energy": 6.91, "adiabatic electron affinity": 0.51}}, {"species": "O", "name": "oxygen atom", "spins": {"O": "triplet", "O⁺": "quartet", "O⁻": "doublet"}, "in_ωB97M-V_eV": {"adiabatic ionisation energy": 13.79, "adiabatic electron affinity": 1.47}}], "thresholds": [{"bond dissociation energy at 0 K": "NbO(OH)2 → Nb(OH)2 + O", "eV": {"ωB97M-V": 7.2, "PBE0-D3(BJ)": 7.07, "r²SCAN-D4": 7.4, "B2GP-PLYP-D3(BJ)": 7.41, "CCSD(T)": 7.37}, "agreement": "They agree on its sign, and span 0.34 eV (5% of ωB97M-V's).", "of_which_eV": {"zero-point": -0.08, "spin–orbit": 0.0}}, {"dissociative ionisation": "e⁻ + NbO(OH)2 → Nb(OH)2⁺ + O + 2 e⁻", "eV": {"ωB97M-V": 14.11, "PBE0-D3(BJ)": 14.17, "r²SCAN-D4": 14.74, "B2GP-PLYP-D3(BJ)": 14.46, "CCSD(T)": 14.54}, "agreement": "They agree on its sign, and span 0.63 eV (4% of ωB97M-V's).", "of_which_eV": {"zero-point": -0.06, "spin–orbit": 0.0}, "dissociation_energy_of_NbO(OH)2⁺_into_these_in_ωB97M-V_eV": 6.44}, {"dissociative ionisation": "e⁻ + NbO(OH)2 → Nb(OH)2 + O⁺ + 2 e⁻", "eV": {"ωB97M-V": 20.99, "PBE0-D3(BJ)": 20.9, "r²SCAN-D4": 21.09, "B2GP-PLYP-D3(BJ)": 21.06, "CCSD(T)": 20.88}, "agreement": "They agree on its sign, and span 0.21 eV (1% of ωB97M-V's).", "of_which_eV": {"zero-point": -0.08, "spin–orbit": 0.0}, "dissociation_energy_of_NbO(OH)2⁺_into_these_in_ωB97M-V_eV": 13.33}, {"dissociative attachment": "e⁻ + NbO(OH)2 → Nb(OH)2⁻ + O", "eV": {"ωB97M-V": 6.69, "PBE0-D3(BJ)": 6.81, "r²SCAN-D4": 7.2, "B2GP-PLYP-D3(BJ)": 7.07, "CCSD(T)": 6.88}, "agreement": "They agree on its sign, and span 0.51 eV (8% of ωB97M-V's).", "of_which_eV": {"zero-point": -0.13, "spin–orbit": 0.0}, "dissociation_energy_of_NbO(OH)2⁻_into_these_in_ωB97M-V_eV": 7.65}, {"dissociative attachment": "e⁻ + NbO(OH)2 → Nb(OH)2 + O⁻", "eV": {"ωB97M-V": 5.73, "PBE0-D3(BJ)": 5.7, "r²SCAN-D4": 5.91, "B2GP-PLYP-D3(BJ)": 6.04, "CCSD(T)": 5.98}, "agreement": "They agree on its sign, and span 0.34 eV (6% of ωB97M-V's).", "of_which_eV": {"zero-point": -0.08, "spin–orbit": 0.0}, "dissociation_energy_of_NbO(OH)2⁻_into_these_in_ωB97M-V_eV": 6.69}, {"ion pair": "e⁻ + NbO(OH)2 → Nb(OH)2⁺ + O⁻ + e⁻", "eV": {"ωB97M-V": 12.64, "PBE0-D3(BJ)": 12.8, "r²SCAN-D4": 13.25, "B2GP-PLYP-D3(BJ)": 13.09, "CCSD(T)": 13.15}, "agreement": "They agree on its sign, and span 0.61 eV (5% of ωB97M-V's).", "of_which_eV": {"zero-point": -0.06, "spin–orbit": 0.0}}]}, {"parts": [{"species": "NbO(OH)", "name": "hydroxooxoniobium", "spins": {"NbO(OH)": "triplet", "NbO(OH)⁺": "doublet", "NbO(OH)⁻": "quartet"}, "in_ωB97M-V_eV": {"adiabatic ionisation energy": 7.29, "adiabatic electron affinity": 1.07}}, {"species": "OH", "name": "hydroxyl radical", "spins": {"OH": "doublet", "OH⁺": "triplet", "OH⁻": "singlet"}, "in_ωB97M-V_eV": {"adiabatic ionisation energy": 12.98, "adiabatic electron affinity": 1.7}}], "thresholds": [{"bond dissociation energy at 0 K": "NbO(OH)2 → NbO(OH) + OH", "eV": {"ωB97M-V": 5.33, "PBE0-D3(BJ)": 5.2, "r²SCAN-D4": 5.26, "B2GP-PLYP-D3(BJ)": 5.38, "CCSD(T)": 5.43}, "agreement": "They agree on its sign, and span 0.23 eV (4% of ωB97M-V's).", "of_which_eV": {"zero-point": -0.13, "spin–orbit": -0.01}}, {"dissociative ionisation": "e⁻ + NbO(OH)2 → NbO(OH)⁺ + OH + 2 e⁻", "eV": {"ωB97M-V": 12.63, "PBE0-D3(BJ)": 12.54, "r²SCAN-D4": 12.59, "B2GP-PLYP-D3(BJ)": 12.59, "CCSD(T)": 12.69}, "agreement": "They agree on its sign, and span 0.15 eV (1% of ωB97M-V's).", "of_which_eV": {"zero-point": -0.12, "spin–orbit": 0.0}, "dissociation_energy_of_NbO(OH)2⁺_into_these_in_ωB97M-V_eV": 4.97}, {"dissociative ionisation": "e⁻ + NbO(OH)2 → NbO(OH) + OH⁺ + 2 e⁻", "eV": {"ωB97M-V": 18.31, "PBE0-D3(BJ)": 18.15, "r²SCAN-D4": 18.26, "B2GP-PLYP-D3(BJ)": 18.31, "CCSD(T)": 18.35}, "agreement": "They agree on its sign, and span 0.20 eV (1% of ωB97M-V's).", "of_which_eV": {"zero-point": -0.17, "spin–orbit": -0.01}, "dissociation_energy_of_NbO(OH)2⁺_into_these_in_ωB97M-V_eV": 10.65}, {"dissociative attachment": "e⁻ + NbO(OH)2 → NbO(OH)⁻ + OH", "eV": {"ωB97M-V": 4.27, "PBE0-D3(BJ)": 4.1, "r²SCAN-D4": 4.21, "B2GP-PLYP-D3(BJ)": 4.39, "CCSD(T)": 4.3}, "agreement": "They agree on its sign, and span 0.29 eV (7% of ωB97M-V's).", "of_which_eV": {"zero-point": -0.16, "spin–orbit": 0.0}, "dissociation_energy_of_NbO(OH)2⁻_into_these_in_ωB97M-V_eV": 5.23}, {"dissociative attachment": "e⁻ + NbO(OH)2 → NbO(OH) + OH⁻", "eV": {"ωB97M-V": 3.63, "PBE0-D3(BJ)": 3.62, "r²SCAN-D4": 3.65, "B2GP-PLYP-D3(BJ)": 3.64, "CCSD(T)": 3.65}, "agreement": "They agree on its sign, and span 0.03 eV (1% of ωB97M-V's).", "of_which_eV": {"zero-point": -0.13, "spin–orbit": -0.01}, "dissociation_energy_of_NbO(OH)2⁻_into_these_in_ωB97M-V_eV": 4.59}, {"ion pair": "e⁻ + NbO(OH)2 → NbO(OH)⁺ + OH⁻ + e⁻", "eV": {"ωB97M-V": 10.92, "PBE0-D3(BJ)": 10.97, "r²SCAN-D4": 10.97, "B2GP-PLYP-D3(BJ)": 10.85, "CCSD(T)": 10.91}, "agreement": "They agree on its sign, and span 0.12 eV (1% of ωB97M-V's).", "of_which_eV": {"zero-point": -0.11, "spin–orbit": 0.0}}]}], "notes": ["In ωB97M-V the lowest dissociative ionisation here is e⁻ + NbO(OH)2 → NbO(OH)⁺ + OH + 2 e⁻, at 12.63 eV. It's the lowest in the other methods too.", "In ωB97M-V the lowest dissociative attachment here is e⁻ + NbO(OH)2 → NbO(OH) + OH⁻, at 3.63 eV. It's the lowest in the other methods too."]}, "structures": [{"species": "NbO(OH)2", "spin": "doublet", "⟨S²⟩_in_ωB97M-V": 0.75, "in_ωB97X-D3(BJ)": {"parts": [{"part": "Nb", "count": 1, "Hirshfeld_charge_e": 0.85, "Hirshfeld_spin": 0.96}, {"part": "O", "count": 1, "distances_Å": {"Nb–O": 1.697}, "Hirshfeld_charge_e": -0.44, "Hirshfeld_spin": 0.01}, {"part": "OH", "count": 2, "distances_Å": {"Nb–O": 1.909}, "Hirshfeld_charge_e": -0.21, "Hirshfeld_spin": 0.01}], "angles_degrees": {"O–Nb–O": [117, 122]}, "zero_point_energy_eV": 0.781, "harmonic_wavenumbers_cm⁻¹": "70 180 217 380 400 471 501 695 740 1039 3950 3954", "atoms_Å": "Nb 0.000 0.000 0.000; O -0.375 -1.374 -0.923; O 1.548 0.996 -0.506; H 2.212 0.962 -1.195; O -1.420 0.789 1.004; H -2.357 0.638 1.127"}}, {"species": "NbO(OH)2⁺", "spin": "singlet", "starts_relaxed": {"by the learned potential": 30, "by DFT": 7}, "in_ωB97X-D3(BJ)": {"parts": [{"part": "Nb", "count": 1, "Hirshfeld_charge_e": 1.38}, {"part": "O", "count": 1, "distances_Å": {"Nb–O": 1.658}, "Hirshfeld_charge_e": -0.28}, {"part": "OH", "count": 2, "distances_Å": {"Nb–O": 1.835}, "Hirshfeld_charge_e": -0.05}], "angles_degrees": {"O–Nb–O": [109, 112]}, "zero_point_energy_eV": 0.817, "harmonic_wavenumbers_cm⁻¹": "178 231 258 434 462 554 597 830 834 1119 3839 3850", "atoms_Å": "Nb 0.000 0.000 0.000; O -0.535 -1.052 -1.164; O 1.220 1.146 -0.754; H 1.628 1.388 -1.594; O -1.442 0.905 0.687; H -2.394 1.023 0.582"}}, {"species": "NbO(OH)2⁻", "spin": "singlet", "spins_relaxed": ["singlet", "triplet"], "electronic_energies_of_other_low_spins_over_this_one_eV": {"triplet": {"ωB97M-V": 0.44, "PBE0-D3(BJ)": 0.28, "r²SCAN-D4": 0.3, "B2GP-PLYP-D3(BJ)": 0.49}}, "starts_relaxed": {"by the learned potential": 52, "by DFT": 14}, "in_ωB97X-D3(BJ)": {"parts": [{"part": "Nb", "count": 1, "Hirshfeld_charge_e": 0.21}, {"part": "O", "count": 1, "distances_Å": {"Nb–O": 1.726}, "Hirshfeld_charge_e": -0.55}, {"part": "OH", "count": 2, "distances_Å": {"Nb–O": 1.968}, "Hirshfeld_charge_e": -0.33}], "angles_degrees": {"O–Nb–O": [117, 126]}, "zero_point_energy_eV": 0.752, "harmonic_wavenumbers_cm⁻¹": "102 156 217 285 304 500 502 592 645 968 3930 3931", "atoms_Å": "Nb 0.000 0.000 0.000; O -0.140 -1.633 -0.540; O 1.640 0.968 -0.494; H 2.325 0.543 -1.012; O -1.493 0.722 1.060; H -2.258 0.181 1.261"}}], "notes_on_the_results": {"doubts": ["ωB97M-V is 0.51 eV from CCSD(T) for e⁻ + NbO(OH)2 → Nb(OH)2⁺ + O⁻ + e⁻ (and over 0.35 eV for 1 more threshold), so the main value is unsure.", "CCSD(T) is unsure, since its triples move it by 0.67 eV for e⁻ + NbO(OH)2 → Nb(OH)2 + O⁺ + 2 e⁻ (and over 0.6 eV for 2 more thresholds).", "In the reference determinant of CCSD(T), Nb(OH)2⁻ is a mixture of spins (⟨S²⟩ is 2.23, against 2.00 for a pure triplet), which makes CCSD(T) and B2GP-PLYP-D3(BJ) less sure.", "The doublet of NbO(OH)⁻ lies too close to its quartet to be sure of its spin."]}, "run_times": ["ωB97X-D3(BJ) relaxations of a neutral species, with its vibrations, and its single points in four functionals and with spin–orbit coupling, and its ions at that structure, its Hartree–Fock orbitals and its dipole in small fields, in PySCF, 5 runs (1 to 6 atoms): 21 to 655 s each on 4 vCPUs (AMD EPYC).", "CCSD(T) in a quadruple-zeta basis, in PySCF, 6 runs (6 atoms): 52 to 326 s each on 16 vCPUs (AMD EPYC, Intel Xeon).", "search over the ions' shapes, conformers and spins, with the learned potential OrbMol-v2, 3 runs (4 to 6 atoms): 18 to 45 s each on 4 vCPUs (AMD EPYC, Intel Xeon).", "ωB97X-D3(BJ) relaxations of a cation, with its vibrations, and its single points in four functionals and with spin–orbit coupling, in PySCF, 5 runs (1 to 6 atoms): 7 to 386 s each on 4 vCPUs (AMD EPYC).", "ωB97X-D3(BJ) relaxations of an anion, with its vibrations, and its single points in four functionals and with spin–orbit coupling, in PySCF, 5 runs (1 to 6 atoms): 10 to 1,015 s each on 4 vCPUs (AMD EPYC).", "search over shapes, conformers and spins, with the learned potential OrbMol-v2, 2 runs (4 to 5 atoms): 25 to 36 s each on 4 vCPUs (AMD EPYC).", "CCSD(T) in a quadruple-zeta basis, in PySCF, 9 runs (4 to 5 atoms): 102 to 647 s each on 8 vCPUs (AMD EPYC, Intel Xeon).", "CCSD(T) in a quadruple-zeta basis, in PySCF, 6 runs (1 to 2 atoms): 5 to 10 s each on 4 vCPUs (AMD EPYC)."]}